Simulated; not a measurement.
{"formula": "Ir3ZnAl2", "space_group": "P4/mmm", "property": "optical response and colour of a metal", "method": {"name": "r²SCAN", "program": "dft", "known_error": "In our tests on 21 metals, its reflectance near 633 nm missed the measured one by 4 percentage points in the median, but by 19 to 28 in copper, TiN and AuAl₂, and in an earlier test by 38 in VN."}, "notes": ["The spectrum is that of independent particles, without local fields or spin–orbit coupling. The free electrons' damping isn't calculated, but taken as 0.1 eV. The transitions between bands are smeared by 0.1 eV, and their lifetimes, which would smooth peaks and dips, are left out.", "A reflectance is a flat surface's at normal incidence, and the colour is that of its mirror reflection in daylight. They and ε are means over polarisations. The film is free-standing and has that mean ε, and the sunlight is AM1.5G. The sphere is far smaller than the wavelength, and a value for a range is a mean over photon energy.", "The lowest plasmon is taken as the first energy at which ε₁ rises through zero with an ε₂ under 2, or under 5 if that zero is sharp. The strongest peak of energy loss can lie far higher. Over 8 eV ε₁ often grazes zero, so the plasmon can be many eV wide, and another zero could have counted. Its energy hasn't been tested against measurement."], "values": {"unscreened_plasma_energy_of_free_electrons_eV": 5.97, "least_unscreened_plasma_energy_over_polarisations_eV": 5.44, "polarisation_of_plasmon_and_onset": "across c", "lowest_plasmon_eV": 20.39, "interband_onset_eV": null, "reflectance_percent": {"450 nm": 42, "550 nm": 43, "633 nm": 44, "650 nm": 44}, "permittivity_at_633_nm": {"ε1": 2.5, "ε2": 13}, "interband_ε2": {"0.5 eV": 36, "0.75 eV": 20, "1 eV": 9.4, "1.25 eV": 8.2, "1.5 eV": 10, "2 eV": 13, "3 eV": 12, "5 eV": 7.1}, "colour_CIELAB": {"L*": 72, "a*": -1, "b*": 2, "C*": 2}, "sunlight_absorbed_by_an_opaque_piece_percent": 44, "daylight_through_a_10_nm_film_percent": 33, "width_of_hyperbolic_range_eV": 0.0, "absorption_of_a_small_sphere_in_water_um2_per_um3": {"400 to 700 nm": 16, "700 to 1350 nm": 9.3}, "mean_interband_ε2_from_800_to_2500_nm": 15}, "structure": {"cell": {"a": 2.991, "c": 9.003}, "sites": [["Ir", "1a", 0, 0, 0], ["Ir", "2g", 0, 0, 0.3286], ["Zn", "1d", 0.5, 0.5, 0.5], ["Al", "2h", 0.5, 0.5, 0.1698]], "relaxed_in": "r²SCAN", "starting_structure": "a calculated one from the Alexandria database"}, "ground_state": {"method": "r²SCAN", "program": "dft", "energy_above_hull_meV_per_atom": 0, "magnetic_order": "none"}, "notes_on_the_results": {"notes": ["The DFT code found the electrons' ground state again for the spectrum, with its own PAW datasets, at the structure that an earlier build had relaxed. The spectrum's ε₁ includes, at each photon energy, the part from the empty bands above those that are summed, and from the atoms' cores where their datasets allow that.", "The free electrons' plasma energy is 5.97 eV (6.2 across c and 5.4 along c). The plasmon is given for light polarised across c, where the crystal conducts best. That polarisation's ε₁ first rises through zero at 1.61 eV, but with an ε₂ of 12 that is too damped to count as a plasmon. The lowest zero that is sharp, or has little loss, is the plasmon at 20.39 eV.", "Up to 8 eV, the mean ε₂ of the transitions between bands has local peaks of 13 at 2.3 eV and 9.1 at 7.2 eV. For light polarised across c, the ε₂ of the transitions between bands is already over 1 at 0.3 eV, the lowest energy that is looked at, so no onset is given. A clear window, in which it stays under 1 just above the plasmon, is looked for only where the plasmon lies under 5 eV.", "The absorption of a small sphere of it in water has no strong, clear peak between 0.5 and 5 eV, but rises to 57 μm² per μm³ by 5 eV. The sphere's plasmon needs ε₁ near −3.5 and a small ε₂.", "From 1.53 eV to 1.60 eV, ε₁ is negative for one polarisation and positive for another. But to count as hyperbolic it has to be larger in size than ε₂ in both, and no such range is 0.05 eV wide. Within that stretch it comes nearest at 1.57 eV, where ε is −0.64 + 12i across c and 0.50 + 13i along c.", "ε₁ only grazes zero at the plasmon of 20.39 eV, so a small change in ε₁ would remove that crossing. At energies just above the plasmon it stays under 0.04, and it turns negative again at 20.82 eV. Its widest positive stretch after that is from 22.65 eV to the spectrum's end, at 24.00 eV."]}, "run_times": {"this_property": ["r²SCAN single point with independent-particle optics (6 atoms, 726 k-points, 41 empty bands, k·p interpolation between 363 of the k-points): 25 s on 16 vCPUs (Intel Xeon)."]}}